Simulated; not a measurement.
{"what": "Modifying a surface, as before an etch: added H, on bare Rh(100)", "coverage": "4 H atoms in the cell, which is 3.5 per nm², or 1/4 for each (1×1) cell of the unreconstructed face", "series": "The coverage changes, through 1, 4, 8, 12, 16, 24 and 32 in the cell.", "method": "Plane-wave PAW DFT in our DFT code, with a smooth cutoff centred on 570 eV, a Γ-centred 3×3 mesh, a dipole correction, and Gaussian smearing of 0.2 eV, extrapolated to zero. Slabs and gases were relaxed in r²SCAN+rVV10. RPBE and rev-vdW-DF2 are single points on the r²SCAN+rVV10 structures and lattice, and of those only rev-vdW-DF2 has dispersion. The cell keeps the untreated lattice, so a modified layer can be strained. Energies have no zero-point, thermal or spin–orbit terms, and none is a barrier. Each slab's energy had a search for lower electronic states, spin-polarised ones included. Each gas is the lowest of a few shapes, in each functional's own lowest spin, which needn't be the measured ground state.", "starting_surface": "Rh₈₀, over 114.8 Å². The slab was cut from the bulk crystal, with 5 atomic layers. The lowest 2 are held at the bulk's places.", "search": "Basin hopping with short anneals, on the learned potentials PET-MAD-XS and PET-MAD-S (1.6), which have no spin, tried 9,049 structures, with the added atoms on the surface, in its bonds and beneath it. The lowest structures with other added elements were also tried here, first on a learned potential. The surface's own atoms could move, but none was added or lost. A structure didn't count if a molecule had come off (but for a hydride that hydrogen bonds hold), if two like added atoms had bonded, if one lay among the held atoms, or if it stood over 6 Å above the starting top. DFT calculated 16 of them and relaxed 4, with PET-MAD-S choosing the optimiser's steps. DFT ranked them without spin, apart from the few that had a search for lower states. The lowest in this cell needn't be the real surface's form, nor one that it can reach.", "known_errors": "This kind's check against measurements passed for structures, and missed for energies and levels. In r²SCAN+rVV10, 25 bond lengths of adatoms on metals, Si and Ge were off by a mean 1.3% (0.03 Å), and the commonest site was right in all 30 layers, though for I on Ni(100) the lowest structure was a rebuilt one, and not the measured overlayer. It overbound H, O, Cl and I on metals by a mean 12% of the bond to the free atom (0.41 eV in 14 cases, against a mark of 8%), and by 28% in the four with a halogen. On those 14, rev-vdW-DF2 erred by 12% and RPBE by 5%. They take the lowest calculated coverage, which can be below the measured one. In r²SCAN+rVV10, eight changes of a work function, ionisation energy or electron affinity were off by a mean 38% (0.51 eV, against a mark of 25%), and 11 of 12 measured signs were right. The largest error was 87% (2.6 eV), for O on diamond, where the search found a rebuilt layer that the real surface needn't have. Against nine measured enthalpies of reactions among main-group gases, the bare electronic energies were off by a mean 2% (0.16 eV) in r²SCAN+rVV10, 8% in RPBE, 5% in rev-vdW-DF2 and 2% in HSE06. Against four of tungsten's fluorides, which also lack spin–orbit coupling, r²SCAN+rVV10 overbound by a mean 7% (0.9 eV). Removal energies haven't been checked against measurements, and aren't etch rates. They can jump by several eV between coverages, with how well the hole heals. Of about 1,600 whose remaining atoms another calculation also reached, a fifth were over 10% lower with the rest in its lowest known form. RPBE's removal energies can be far below the others'. In one test each on Si, TiN and HfO₂, relaxing the slabs in RPBE at its own volume raised them by 1, 5 and 19% (up to 0.65 eV), which closed under a fifth of that difference. A second search, twice as hard and from another seed, ended over 0.05 eV a cell above or below the first in 3 of 78 plain overlayers, and in 33 of 76 rebuilt layers. Those 33 differed by a median 3% of the mean reaction energy (0.04 eV), and four by over 10%. On the same structures and one k-point, VASP differed from our DFT code by a mean 0.7% in both 173 reaction energies (0.01 eV) and 100 removal energies (0.03 eV).", "doubts": ["Some of these results are doubtful; see the notes after them."], "lowest_structure_in_r²SCAN+rVV10": "The added atoms lie on the surface, and break none of its back bonds.", "reaction_energies_eV (negative is downhill)": [{"reaction": "1/2 H₂(g) → H(surface)", "mean_from_the_starting_surface": {"r²SCAN+rVV10": -0.64, "RPBE": -0.36, "rev-vdW-DF2": -0.52}, "methods_on_its_sign": "they agree", "mean_from_1_to_4_in_the_cell": {"r²SCAN+rVV10": -0.64, "RPBE": -0.37, "rev-vdW-DF2": -0.52}}, {"reaction": "H(g) → H(surface)", "mean_from_the_starting_surface": {"r²SCAN+rVV10": -2.98, "RPBE": -2.65, "rev-vdW-DF2": -2.95}, "methods_on_its_sign": "they agree"}], "taking_off_an_atom": {"about": "The energy to take one atom of the surface into the gas, alone or with ligands from within 5 Å. PET-MAD-S ranked up to 12 unlike atoms that have enough within that reach, mostly with only their own and the nearest others, and DFT relaxed what the easiest of those left behind. That had no further search, so each value is an upper bound on its reaction's energy in this cell. A lone atom was taken from a modified site. Bonds and moves are net changes, since a like atom can drop into the hole. Only these products were tried.", "from_this_surface": [{"leaves_as": "Rh(g)", "its_unpaired_electrons_in_r²SCAN+rVV10": 3, "energy_eV": {"r²SCAN+rVV10": 6.5, "RPBE": 5.52, "rev-vdW-DF2": 6.83}, "methods_on_the_sign": "they agree", "bonds_cut": {"Rh–Rh": 8, "Rh–H": 2}, "net_bonds_gained_by_the_rest": {"Rh–H": 2}, "atoms_tried": 1, "largest_move_of_the_rest_Å": 2.68, "doubts": ["Some of these results are doubtful; see the notes after them."], "notes_on_the_results": {"doubts": ["In r²SCAN+rVV10 the program warned of: unconfirmed nonmagnetic state."]}}], "from_the_starting_surface": [{"leaves_as": "Rh(g)", "its_unpaired_electrons_in_r²SCAN+rVV10": 3, "energy_eV": {"r²SCAN+rVV10": 6.48, "RPBE": 5.55, "rev-vdW-DF2": 6.83}, "methods_on_the_sign": "they agree", "bonds_cut": {"Rh–Rh": 8}, "atoms_tried": 1, "largest_move_of_the_rest_Å": 0.04, "doubts": ["Some of these results are doubtful; see the notes after them."], "notes_on_the_results": {"doubts": ["In r²SCAN+rVV10 the program warned of: unconfirmed nonmagnetic state."]}}]}, "the_modified_layer": {"about": "All in r²SCAN+rVV10, as means over each group. For the surface's own atoms, two numbers are the values before and after the modification. Bonds are judged by distance. A back bond joins two of the starting surface's atoms, other than H and terminal groups, and counts as broken once it's 25% longer or another atom has gone into it. ICOHP (more negative for a stronger covalent bond, and not a bond energy) and the bond order ICOBI come from our DFT code's own, still provisional projection, and compare only between bonds of the same elements. Bader's charges are left out where their basins are in doubt. Löwdin's depend on the projection, and show only trends.", "added_atoms": [{"atoms": "4 H, bonded to 2 Rh", "height_over_those_Å": 1.13, "Bader_charge_e": -0.16, "Löwdin_charge_e": -0.15, "H–Rh": {"length_Å": 1.752, "ICOHP_eV": -2.18, "ICOBI": 0.34}}], "lowest_and_highest_added_atom_over_the_starting_top_Å": [1.18, 1.18], "mean_distance_to_the_nearest_like_added_atom_Å": {"H": 2.68}, "the_surface's_atoms": [{"atoms": "4 Rh, bonded to 2 H of the added atoms", "rise_Å": 0.05, "Bader_charge_e": [-0.04, 0.08], "change_of_Löwdin_charge_e": 0.11, "back_bonds_an_atom": {"before": 8.0, "kept": 8.0}, "kept_back_bonds": {"to": "Rh", "length_Å": [2.65, 2.672], "ICOHP_eV": [-1.33, -1.18], "ICOBI": [0.267, 0.218]}}], "broken_back_bonds_in_the_cell": 0}, "levels_eV": {"work_function_before_and_after": {"r²SCAN+rVV10": [5.2, 5.35], "RPBE": [4.92, 5.07], "rev-vdW-DF2": [5.38, 5.5]}, "its_change": {"r²SCAN+rVV10": 0.15, "RPBE": 0.15, "rev-vdW-DF2": 0.12}}, "other_structures": {"others_that_r²SCAN+rVV10_relaxed_to_within_0.01_to_0.2_eV_a_cell": 2, "some_with_other_sites_or_bonds (which needn't be the next lowest)": [{"r²SCAN+rVV10_energy_above_this_one_eV_a_cell": 0.47, "added_atoms": "4 H bonded to 3 Rh. Broken bonds of the surface's own: 8. New ones: 4."}]}, "structure": {"about": "Relaxed in r²SCAN+rVV10, in Cartesian Å, and without its 32 deepest atoms.", "cell": [[10.714, 0.0, 0.0], [0.0, 10.714, 0.0], [0.0, 0.0, 27.0]], "added": ["H 8.04 9.38 10.69", "H 5.36 9.38 10.69", "H 10.71 9.38 10.69", "H 2.68 9.37 10.69"], "others": ["Rh 6.70 9.37 9.56", "Rh 1.34 9.37 9.56", "Rh 9.37 9.37 9.56", "Rh 4.02 9.37 9.56", "Rh 9.38 6.67 9.51", "Rh 1.34 1.36 9.51", "Rh 4.02 1.36 9.51", "Rh 6.70 6.67 9.51", "Rh 6.70 1.36 9.51", "Rh 9.38 1.36 9.51", "Rh 1.34 6.67 9.51", "Rh 4.02 6.67 9.51", "Rh 6.70 4.02 9.51", "Rh 9.38 4.02 9.51", "Rh 1.34 4.02 9.51", "Rh 4.02 4.02 9.51", "Rh 8.04 0.00 7.71", "Rh 10.71 0.00 7.71", "Rh 5.36 0.00 7.71", "Rh 2.68 8.03 7.71", "Rh 2.68 0.00 7.71", "Rh 5.36 8.03 7.71", "Rh 0.00 8.03 7.71", "Rh 8.04 8.03 7.70", "Rh 8.04 2.68 7.69", "Rh 0.00 2.68 7.69", "Rh 5.36 2.68 7.69", "Rh 2.68 2.67 7.69", "Rh 5.36 5.36 7.69", "Rh 8.04 5.36 7.69", "Rh 0.00 5.36 7.69", "Rh 2.68 5.36 7.69", "Rh 9.37 9.38 5.80", "Rh 4.02 9.37 5.80", "Rh 6.70 9.38 5.80", "Rh 1.34 9.37 5.80", "Rh 4.02 4.02 5.79", "Rh 6.70 4.02 5.79", "Rh 9.37 4.02 5.79", "Rh 1.34 4.02 5.79", "Rh 4.02 1.34 5.78", "Rh 1.34 1.34 5.78", "Rh 6.70 6.70 5.78", "Rh 9.37 6.70 5.78", "Rh 6.70 1.34 5.78", "Rh 9.37 1.34 5.78", "Rh 1.34 6.70 5.78", "Rh 4.02 6.70 5.78"]}, "notes_on_the_results": {"doubts": ["In r²SCAN+rVV10 the program warned of: unconfirmed nonmagnetic state.", "Of the starting surface: In r²SCAN+rVV10 the program warned of: unconfirmed nonmagnetic state."]}, "run_times": ["r²SCAN+rVV10 relaxation of the starting surface in our DFT code, with other functionals' single points (80 atoms): 3,024 s on 16 vCPUs (AMD EPYC).", "r²SCAN+rVV10 relaxations of a gas in our DFT code, with other functionals' single points, 3 runs (1 to 2 atoms): 29 to 394 s each on 8 vCPUs (AMD EPYC).", "relaxations with the treatment undone, on the learned potential PET-MAD-S (1.6): 12 s on 32 vCPUs (Intel Xeon).", "r²SCAN+rVV10 relaxations of the surfaces that products leave behind, in our DFT code, with other functionals' single points, 2 runs (79 to 83 atoms): 1,570 to 10,955 s each on 32 vCPUs (AMD EPYC, Intel Xeon).", "basin hopping on the learned potentials PET-MAD-XS and PET-MAD-S (1.6), 2 runs (84 atoms): 805 to 1,013 s each on 16 vCPUs (AMD EPYC, Intel Xeon).", "r²SCAN+rVV10 relaxations of a coverage's candidates in our DFT code, with other functionals' single points (84 atoms): 11,292 s on 32 vCPUs (Intel Xeon).", "relaxations with a learned potential, and not DFT (84 atoms): 1 s on one shared H100."]}